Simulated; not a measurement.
{"series": "Exchange of hydroxide, oxide or water for H₂O₂, to give Hf(IV) with n × peroxide, at a net charge of 0", "what_changes": "the number of ligands, n", "about": "These values are gathered from the members' own records, and the series may have further members that aren't given here. A pair of members is compared in the methods that have both. The methods disagree on it if two put it in opposite orders, each by more than any stated margin, and it's otherwise too close to tell if one is within that margin. Signs are counted likewise. A percentage is null where the mean size is within the margin. Agreement between methods doesn't show that they're right.", "quantities": [{"quantity": "log₁₀ K of exchange, with 12 outer waters", "methods_and_checks": ["Single points in def2-TZVPD and SMD water, with any CCSD(T) in a local approximation (DLPNO) and near its basis limit, on B3LYP-D4's structures and vibrations of the lowest forms that a learned potential proposed, at 25 °C. Any CCSD(T) has ωB97M-V's outer waters. All methods share their arrangements, which scatter by about 6 kJ/mol a solute, so small differences between members may be chance. We found too few measured constants of this sort to check it. As a rough guide, this is the check of our binding constants. Against 553 binding constants that were measured, or follow from measured constants, ωB97M-V's values with 12 outer waters were 2.5 powers of ten off on average (50% of their mean size), with a mean error of +1.8."], "members": [{"member": "n = 1", "note": "[Hf(OH)₄(H₂O)₂] + H₂O₂ ⇌ [Hf(HO₂)(OH)₃(H₂O)₂] + H₂O.", "ωB97M-V": 4.4, "PBE0-D3(BJ)": 4.5, "r²SCAN-D4": 5.4, "CCSD(T)": 5.1}, {"member": "n = 2", "note": "[Hf(HO₂)(OH)₃(H₂O)₂] + H₂O₂ ⇌ [Hf(HO₂)₂(OH)₂(H₂O)₂] + H₂O.", "ωB97M-V": -0.1, "PBE0-D3(BJ)": 0.3, "r²SCAN-D4": 0.1, "CCSD(T)": 0.0}], "agreement": {"margin": 0.5, "all methods": {"on_each_member's_sign": {"agree": 1, "disagree": 0, "too_close_to_tell": 1}, "on_each_pair's_order": {"agree": 1, "disagree": 0}}, "PBE0-D3(BJ) against ωB97M-V": {"on_each_member's_sign": {"agree": 1, "disagree": 0, "too_close_to_tell": 1}, "on_each_pair's_order": {"agree": 1, "disagree": 0}, "mean_difference": 0.25, "mean_absolute_difference_as_percent_of_the_mean_size": 11.1, "mean_absolute_difference_in_changes_between_members_as_percent_of_their_mean_size": 6.7}, "r²SCAN-D4 against ωB97M-V": {"on_each_member's_sign": {"agree": 1, "disagree": 0, "too_close_to_tell": 1}, "on_each_pair's_order": {"agree": 1, "disagree": 0}, "mean_difference": 0.6, "mean_absolute_difference_as_percent_of_the_mean_size": 26.7, "mean_absolute_difference_in_changes_between_members_as_percent_of_their_mean_size": 17.8}, "CCSD(T) against ωB97M-V": {"on_each_member's_sign": {"agree": 1, "disagree": 0, "too_close_to_tell": 1}, "on_each_pair's_order": {"agree": 1, "disagree": 0}, "mean_difference": 0.4, "mean_absolute_difference_as_percent_of_the_mean_size": 17.8, "mean_absolute_difference_in_changes_between_members_as_percent_of_their_mean_size": 13.3}}}, {"quantity": "log₁₀ K of exchange, with no outer waters", "methods_and_checks": ["Single points in def2-TZVPD and SMD water, with any CCSD(T) in a local approximation (DLPNO) and near its basis limit, on B3LYP-D4's structures and vibrations of the lowest forms that a learned potential proposed, at 25 °C. Each species' form was chosen by ωB97M-V, allowing for outer waters, and so needn't be its lowest without them, or in another method. We found too few measured constants of this sort to check it. As a rough guide, this is the check of our binding constants. Against 553 binding constants that were measured, or follow from measured constants, ωB97M-V's values with no outer waters were 9.3 powers of ten off on average (185% of their mean size), with a mean error of +9.3."], "members": [{"member": "n = 1", "note": "[Hf(OH)₄(H₂O)₂] + H₂O₂ ⇌ [Hf(HO₂)(OH)₃(H₂O)₂] + H₂O.", "ωB97M-V": 0.3, "PBE0-D3(BJ)": -0.3, "r²SCAN-D4": 1.1, "LC-ωPBE-D3(BJ)": -0.6, "CCSD(T)": 1.0}, {"member": "n = 2", "note": "[Hf(HO₂)(OH)₃(H₂O)₂] + H₂O₂ ⇌ [Hf(HO₂)₂(OH)₂(H₂O)₂] + H₂O.", "ωB97M-V": -1.0, "PBE0-D3(BJ)": -0.5, "r²SCAN-D4": 0.1, "LC-ωPBE-D3(BJ)": -1.0, "CCSD(T)": -0.9}], "agreement": {"margin": 0.5, "all methods": {"on_each_member's_sign": {"agree": 0, "disagree": 1, "too_close_to_tell": 1}, "on_each_pair's_order": {"agree": 0, "disagree": 0, "too_close_to_tell": 1}}, "PBE0-D3(BJ) against ωB97M-V": {"on_each_member's_sign": {"agree": 0, "disagree": 0, "too_close_to_tell": 2}, "on_each_pair's_order": {"agree": 0, "disagree": 0, "too_close_to_tell": 1}, "mean_difference": -0.05, "mean_absolute_difference_as_percent_of_the_mean_size": 84.6, "mean_absolute_difference_in_changes_between_members_as_percent_of_their_mean_size": 84.6}, "r²SCAN-D4 against ωB97M-V": {"on_each_member's_sign": {"agree": 0, "disagree": 0, "too_close_to_tell": 2}, "on_each_pair's_order": {"agree": 1, "disagree": 0}, "mean_difference": 0.95, "mean_absolute_difference_as_percent_of_the_mean_size": 146.2, "mean_absolute_difference_in_changes_between_members_as_percent_of_their_mean_size": 23.1}, "LC-ωPBE-D3(BJ) against ωB97M-V": {"on_each_member's_sign": {"agree": 1, "disagree": 0, "too_close_to_tell": 1}, "on_each_pair's_order": {"agree": 0, "disagree": 0, "too_close_to_tell": 1}, "mean_difference": -0.45, "mean_absolute_difference_as_percent_of_the_mean_size": 69.2, "mean_absolute_difference_in_changes_between_members_as_percent_of_their_mean_size": 69.2}, "CCSD(T) against ωB97M-V": {"on_each_member's_sign": {"agree": 1, "disagree": 0, "too_close_to_tell": 1}, "on_each_pair's_order": {"agree": 1, "disagree": 0}, "mean_difference": 0.4, "mean_absolute_difference_as_percent_of_the_mean_size": 61.5, "mean_absolute_difference_in_changes_between_members_as_percent_of_their_mean_size": 46.2}}}, {"quantity": "the product's shortest bond from the centre to that ligand, in Å", "methods_and_checks": ["B3LYP-D4 in C-PCM water, with no outer waters. Each species' form was chosen by ωB97M-V, allowing for outer waters, and so needn't be its lowest without them, or in another method."], "members": [{"member": "n = 1", "note": "In [Hf(HO₂)(OH)₃(H₂O)₂].", "B3LYP-D4": 2.1}, {"member": "n = 2", "note": "In [Hf(HO₂)₂(OH)₂(H₂O)₂].", "B3LYP-D4": 2.097}]}]}